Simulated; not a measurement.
{"step": "vtms* → Si(CH3)3* + CH2CH*", "abbreviations": {"vtms": "vinyltrimethylsilane, SiC5H12"}, "face": "η₂-CuAl(001)", "about": "Part of a network of reactions for the thermal atomic layer deposition of CuAl on itself. The slab was cut from the crystal at rev-vdW-DF2's lattice (a = 12.064, b = 4.085, c = 6.914 Å), and is 11.3 Å thick, with its lowest 70% of atoms held and Al and Cu outermost. That cell is monoclinic, with β = 124.9°. In rev-vdW-DF2 it had the lowest surface energy of 43 endings of 6 low-index faces that aren't polar, each in its smallest cell, at chemical potentials midway between those of the film's equilibria with its two neighbouring solids. In rev-vdW-DF2's tests of this slab with Cl, CO and an adatom, a finer k-mesh than the energies' moved an energy of adsorption by up to 0.02 eV (1.6%), a wider cell (where the site was the same) by 0.01 eV (1.1%), and more held layers by 0.05 eV (3.6%), where the percentages are of those energies' mean size. The film is taken to be this form of the crystal, though it may grow in another, or be amorphous.", "method": "Plane-wave PAW DFT in our DFT code. rev-vdW-DF2 made the structures and vibrations, from starts that learned potentials proposed, and r²SCAN+rVV10, optB88-vdW and RPBE are single points on those structures. optB88-vdW is close kin to rev-vdW-DF2, so their agreement shows little, and RPBE has no dispersion, so it binds large fragments too weakly. A star marks what is adsorbed. Each fragment is alone in its cell on a clean face, where a film that grows is crowded and rough. Energies are electronic, with no zero-point energy unless they say so. The slab is Al60Cu55, with its lowest 80 atoms held, in a cell of 1.23 nm² by 30 Å, with a dipole correction. Its k-mesh is 2×2 shifted for structures and 3×3 shifted for energies, which are extrapolated from a Gaussian smearing of 0.2 eV. Each energy had a search for lower electronic states. rev-vdW-DF2's also tested for a magnet, and the other methods have spin only where it found one. Wavenumbers are with the slab held still, so by the reduced mass the stretch of a bond to one of its atoms is too low, by up to about half where that atom is much the lighter. Reactants and products are each at their lowest found, and apart, from runs that aren't among those timed here. For a metal complex that any cycle doses, a whole silane, H2, O2, O3 and N2O, that is only among the forms in which it lands from the gas. Free molecules and solids were relaxed in rev-vdW-DF2 too, in cells and meshes of their own, and each method has one cutoff for them and the slab. Atoms count as bonded within 1.22 times the sum of their covalent radii plus 0.1 Å, and hollows of different stacking aren't told apart.", "search": "The learned potential PET-MAD began 18 scans and 40 guesses with the bonds half made, and refined the lowest, which it also tried at 24 other places. Another learned potential climbed from 32 copies of the lowest tops. DFT tried 4 of the lowest paths, and a lower one may exist. Moves between sites and conformers are taken to be faster than the step. One calculator jumped between all these structures, which is the likely cause of any warning on its trajectory's energy.", "known_errors": ["Against 15 barriers of small molecules on Ru, Rh, Ir and NiAl, derived from measurements (three are those of functionals that match molecular beams, one of them RPBE), the mean absolute error was 0.41 eV (46% of the mean size) in rev-vdW-DF2, 0.50 (55%) in r²SCAN+rVV10, 0.35 (39%) in optB88-vdW and 0.16 (18%) in RPBE. On average rev-vdW-DF2 put the 7 from the gas 0.56 eV (77%) too low, the 5 splittings on the surface 0.29 eV (31%) too low and the 3 recombinations 0.28 eV (22%) too high. In rev-vdW-DF2, 29 differences between them of over 0.2 eV (0.87 on average) were 58% off, and 86% had the right sign. So rev-vdW-DF2 missed our pass mark (0.2 eV and 25%, with differences under 50% off and 85% right in sign). RPBE met it. Trends between faces are barely tested. No measured case had a halogen, a precursor or a large ligand, or was on Mo or a silicide.", "A random 162 steps were searched again on PET-MAD alone, about three times as hard and from another seed. In rev-vdW-DF2 its top was over 0.1 eV lower (about 14% of a typical barrier) in 24, and that much higher in 11. Only 10 of the lower ones were converged saddles that lead to the products, and those were at most 0.5 eV lower.", "As a test of the program alone, VASP made r²SCAN+rVV10 single points on the same structures for 1099 steps of smaller fragments without spin. Its barriers differed from our DFT code's by a mean 0.004 eV (0.6% of their mean size), and by at most 0.03."], "outcome": "The top is a saddle that was converged on DFT's forces, with a negative curvature along its mode. DFT relaxations from its two sides gave the structures before and after it. Those could stop at 0.05 eV/Å, so either may be a shelf and no true minimum.", "top_above_the_reactants_eV": {"rev-vdW-DF2": 1.68, "r²SCAN+rVV10": 1.77, "optB88-vdW": 1.71, "RPBE": 1.75, "range": "0.09 eV, 5% of their mean size (0.09 eV without RPBE)"}, "top_above_the_free_molecule_eV": {"rev-vdW-DF2": 0.01, "r²SCAN+rVV10": 0.1, "optB88-vdW": -0.12, "RPBE": 1.09, "range": "1.21 eV, 367% of their mean size (0.22 eV without RPBE)", "signs": "differ"}, "reaction_energy_eV": {"rev-vdW-DF2": 0.68, "r²SCAN+rVV10": 0.9, "optB88-vdW": 0.61, "RPBE": 0.73, "range": "0.29 eV, 40% of their mean size (0.29 eV without RPBE)", "signs": "agree"}, "rates": {"about": "By transition-state theory, at kT/h over the highest in free energy of the top and the two sides, with no tunnelling, diffusion or count of equivalent paths. Where two fragments meet, a constant is per site, and is to be multiplied by both coverages. The adsorbate's atoms vibrate harmonically on a rigid slab, with imaginary modes and those under 50 cm⁻¹ raised to that, which understates the entropy of what is loosely bound.", "°C": [200, 300, 400], "forward": {"rev-vdW-DF2_zero_point_change_to_the_top_eV": -0.03, "rev-vdW-DF2_prefactor_over_the_top_at_300_°C_per_s": "5.6e+12", "log10_rate_constant_per_s": {"rev-vdW-DF2": [-4.9, -1.7, 0.5], "r²SCAN+rVV10": [-5.8, -2.5, -0.2], "optB88-vdW": [-5.1, -2.0, 0.3], "RPBE": [-5.6, -2.4, -0.1], "range": [0.9, 0.8, 0.7], "range_without_RPBE": [0.9, 0.8, 0.7]}}, "backward": {"rev-vdW-DF2_zero_point_change_to_the_top_eV": 0.01, "rev-vdW-DF2_prefactor_over_the_top_at_300_°C_per_s": "4.7e+12", "log10_rate_constant_per_s": {"rev-vdW-DF2": [1.8, 3.7, 5.1], "r²SCAN+rVV10": [3.3, 4.9, 6.1], "optB88-vdW": [0.9, 2.9, 4.4], "RPBE": [1.6, 3.5, 4.9], "range": [2.4, 2.0, 1.7], "range_without_RPBE": [2.4, 2.0, 1.7]}}, "from_the_gas": {"about": "Of an ideal gas that is trapped at every collision, and then either leaves or takes this step, on 15 sites a nm².", "collisions_per_site_and_s_at_10_Pa": [8100.0, 7300.0, 6800.0], "log10_chance_per_collision": {"rev-vdW-DF2": [-5.6, -5.5, -5.4], "r²SCAN+rVV10": [-6.4, -6.2, -6.0], "optB88-vdW": [-4.2, -4.3, -4.4], "RPBE": [-17.0, -14.9, -13.4], "range": [12.8, 10.6, 9.0], "range_without_RPBE": [2.2, 1.9, 1.6]}}}, "in_rev-vdW-DF2": {"apart": {"vtms*": "C to 1 Al (×2)", "Si(CH3)3*": "Si to 1 Al", "CH2CH*": "C to 2 Al; C to 1 Al"}, "along_the_path": {"before": {"eV_against_the_top_on_the_structures_mesh": -1.67, "parting_C4–Si6_Å": 1.89, "bonded": "C to 1 Al (×2)"}, "top": {"eV_against_the_top_on_the_structures_mesh": 0.0, "parting_C4–Si6_Å": 2.69, "bonded": "C to 1 Al; C to 2 Al; Si to 1 Al"}, "after": {"eV_against_the_top_on_the_structures_mesh": -0.85, "parting_C4–Si6_Å": 4.32, "bonded": "C to 1 Al; C to 2 Al; Si to 1 Cu"}}, "at_the_top": {"bonds_to_the_slab_Å": {"C1–Al(s)": [2.13], "C4–Al(s)": [1.97, 2.54], "Si6–Al(s)": [2.73]}, "own_bonds_Å": {"C1–C4": 1.42, "Si6–C7": 1.89, "Si6–C11": 1.89, "Si6–C15": 1.9}, "bader_charge_e": -1.33, "bader_charges_e": {"C1": -0.48, "C4": -0.75, "Si6": 1.93, "C7": -0.69, "C11": -0.69, "C15": -0.68}, "work_function_eV": {"clean": 4.09, "with_it": 3.92}, "largest_move_of_a_slab_atom_Å": 0.45, "wavenumbers_cm-1": "111i 26 48 84 109 124 133 149 173 180 207 229 233 259 290 358 437 586 640 652 664 669 703 723 808 819 827 830 854 956 1158 1211 1216 1221 1231 1386 1390 1399 1403 1406 1408 1417 2904 2925 2926 2933 2949 2972 2992 2994 3001 3016 3019 3030", "structure_Å": "C1 0.00 0.00 2.07; H2 0.41 -1.02 1.99; H3 0.38 0.56 2.94; C4 -1.33 0.21 1.62; H5 -1.77 1.17 1.95; Si6 -3.15 -1.20 3.01; C7 -1.79 -2.15 3.92; H8 -2.21 -2.54 4.87; H9 -1.44 -3.01 3.33; H10 -0.92 -1.52 4.16; C11 -3.61 0.37 3.95; H12 -4.10 0.10 4.91; H13 -4.32 0.99 3.38; H14 -2.73 0.99 4.18; C15 -4.67 -2.34 3.09; H16 -5.56 -1.89 2.62; H17 -4.49 -3.32 2.62; H18 -4.90 -2.52 4.16; Al(s) 0.71 0.75 0.21; Al(s) -2.48 -0.82 0.39"}}, "notes": ["vtms* is taken as it lands from the gas, with no full bond from its Si to the slab. A form with one may be much lower, and may be the one in which it lands on another face."], "run_times": ["a search for a fragment's poses with the learned potential PET-MAD (133 atoms): 1,382 s on 16 vCPUs (AMD EPYC).", "a search for a step's saddles with the learned potential PET-MAD (133 atoms): 2,528 s on 16 vCPUs (Intel Xeon).", "rev-vdW-DF2 search for a saddle and its ends in our DFT code, with the learned potential PET-MAD choosing the steps, 2 runs (133 atoms): 747 to 1,644 s each on 16 vCPUs (AMD EPYC).", "rev-vdW-DF2 relaxation of a slab in our DFT code (115 atoms): 109 s on 16 vCPUs (Intel Xeon).", "rev-vdW-DF2 single point on a slab in our DFT code, with a search for lower electronic states, 3 runs (115 to 133 atoms): 36 to 521 s each on 16 vCPUs (AMD EPYC).", "r²SCAN+rVV10 single point on a slab in our DFT code, with a search for lower electronic states, 2 runs (115 to 133 atoms): 228 to 289 s each on 16 vCPUs (AMD EPYC).", "optB88-vdW single point on a slab in our DFT code, with a search for lower electronic states, 2 runs (115 to 133 atoms): 135 to 165 s each on 16 vCPUs (Intel Xeon).", "RPBE single point on a slab in our DFT code, with a search for lower electronic states, 2 runs (115 to 133 atoms): 55 to 85 s each on 16 vCPUs (AMD EPYC).", "searches for saddles and their ends with a learned potential, and not DFT (133 atoms): 19 s on one shared H100.", "rev-vdW-DF2 force constants of an adsorbate by finite differences in our DFT code, 3 runs (133 atoms): 797 to 1,132 s each on 16 vCPUs (AMD EPYC)."]}